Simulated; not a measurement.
{"formula": "Zn2Te3O7(TeO3)", "space_group": "Pnma", "property": "relaxed structure and formation energy", "method": {"name": "r²SCAN", "program": "our DFT code", "known_error": "On oxides and halides in our tests, it missed measured formation enthalpies by 0.07 eV per atom and volumes by 1% on average. Its competing phases and elements may have used any of our builds. Put on one zero, their energies agreed within 0.13 meV per atom in nine of ten, but about one magnetic run in fifty ended in another state."}, "notes": ["A learned potential took the relaxation's first steps, and DFT finished it. No distortion of lower symmetry was looked for, except any that an order of spins or orbitals brings, so the crystal may be unstable against one.", "The values with spin–orbit coupling rest on a further run, with no atom moved. All the others leave it out. In our tests on six compounds, our DFT code and VASP differed by 0.01 eV per atom on average in the coupling's effect on the formation energy.", "The hull is built from a list of measured and predicted phases of these elements, in the same method. Most of those were relaxed by a learned potential and then loosely by DFT, which in a few left the potential's cell as it was.", "A label such as Te1 counts that element's sites, in the structure's order.", "The formation energy is relative to hcp Zn, trigonal Te and O₂ molecules.", "The relaxed crystal is itself among the listed phases, one from the Materials Project.", "The gap in r²SCAN is typically 20 to 30% too narrow, by our tests."], "structure": {"cell": {"a": 9.077, "b": 12.122, "c": 8.551}, "sites": [["Zn", "8d", 0.0128, 0.1229, 0.0221], ["Te", "4c", 0.1083, 0.25, 0.703], ["Te", "4c", 0.3299, 0.25, 0.1773], ["Te", "8d", 0.1477, 0.5143, 0.3372], ["O", "4c", 0.1217, 0.25, 0.1633], ["O", "4c", 0.4742, 0.25, 0.6281], ["O", "8d", 0.0074, 0.628, 0.3979], ["O", "8d", 0.1173, 0.5127, 0.1194], ["O", "8d", 0.1533, 0.63, 0.8166], ["O", "8d", 0.1944, 0.1141, 0.8536]], "relaxed_in": "r²SCAN", "before_relaxation": {"source": "a calculated one from the Materials Project", "space_group": "Pnma", "cell": {"a": 9.113, "b": 12.359, "c": 8.653}, "sites": [["Zn", "8d", 0.0148, 0.123, 0.0184], ["Te", "4c", 0.1048, 0.25, 0.6986], ["Te", "4c", 0.3333, 0.25, 0.1822], ["Te", "8d", 0.1495, 0.5146, 0.3386], ["O", "4c", 0.1237, 0.25, 0.158], ["O", "4c", 0.4685, 0.25, 0.6335], ["O", "8d", 0.0083, 0.6277, 0.4067], ["O", "8d", 0.118, 0.5122, 0.1204], ["O", "8d", 0.1561, 0.6305, 0.8223], ["O", "8d", 0.1915, 0.1142, 0.8497]]}}, "values": {"formation_energy_eV_per_atom": -1.221, "energy_above_hull_meV_per_atom": 17, "cohesive_energy_eV_per_atom": 3.75, "band_gap_eV": 3.2, "gap_is_direct": true, "least_direct_gap_eV": 3.2, "density_g_per_cm3": 5.66, "volume_Å3_per_atom": 14.7, "magnetic_order": "none", "formation_energy_with_spin_orbit_eV_per_atom": -1.207, "band_gap_with_spin_orbit_eV": 3.15, "least_direct_gap_with_spin_orbit_eV": 3.15, "dimensions_of_bonding": 3, "is_polar": false, "nearest_neighbours_Å": {"Te–O": 1.88, "Zn–O": 2.04}, "neighbours": {"Zn": "6 O at 2.04 to 2.19 Å [ZnO₆ octahedron, angles 76 to 105°]", "Te1": "5 O (1 at 1.89, 2 at 2.01 and 2 at 2.23 Å)", "Te2 and Te3": "3 O at 1.88 to 1.95 Å [TeO₃ trigonal pyramid]", "O1, O2 and O4": "1 Te at 1.88 to 1.89 Å and 2 Zn at 2.04 to 2.19 Å", "O3": "2 Te at 1.95 and 2.01 Å (138° apart)", "O5": "1 Te at 1.89 Å and 1 Zn at 2.05 Å (Te–O–Zn 121°)", "O6": "2 Te at 1.88 and 2.23 Å and 1 Zn at 2.19 Å"}, "shortest_distances_of_other_pairs_Å": {"Zn–Zn": 3.01}, "lowest_mixture_of_other_formulas": [{"formula": "Zn2Te3O8", "space_group": "C2/c", "share_of_atoms": 0.812, "formation_energy_eV_per_atom": -1.279, "structure_is_from": "the Materials Project"}, {"formula": "TeO2", "space_group": "P4_32_12", "share_of_atoms": 0.188, "formation_energy_eV_per_atom": -1.056, "structure_is_from": "the Materials Project"}], "energy_above_that_mixture_meV_per_atom": 17}, "notes_on_the_results": {"notes": ["Through its 6 O, Zn shares edges with 2 Zn and 1 Te, and corners with 5 Te. Through its 5 O, Te1 shares edges with 2 Zn, and corners with 4 Te (Te–O–Te 134 to 138°). Through its 3 O, Te2 shares corners with 4 Zn. Through its 3 O, Te3 shares corners with 3 Zn and 2 Te (Te–O–Te 134 to 138°).", "Another structure of this formula, one from the Materials Project in space group P4_2/nbc, lies 3 meV per atom above the crystal, which counts as a tie, and its volume is about 2% larger.", "No moments survive from a start with parallel spins.", "The band gap is direct, at a point near k = (0, 0, 0.17). The valence bands are as high at Γ, to within 0.01 eV. Here k is in the reciprocal axes of the conventional cell."]}, "run_times": {"relaxation_and_ground_state": ["The learned potential PET-MAD, first guess at the structure, which DFT may not use (64 atoms): 32 s on 4 vCPUs (Intel Xeon).", "Our DFT code, r²SCAN single point, 2 runs (64 atoms): 40 s (8 k-points) and 65 s (18 k-points, spin-polarised) on 4 vCPUs (Intel Xeon).", "Our DFT code, r²SCAN single point (64 atoms, 54 k-points): 20 s on 16 vCPUs (AMD EPYC).", "Our DFT code, r²SCAN relaxation (64 atoms, 18 k-points, 9 steps): 47 s on 16 vCPUs (AMD EPYC).", "Our DFT code, r²SCAN single point with band energies, 2 runs (64 atoms, 18 k-points): 26 s (bands at 12 k-points) and 41 s (bands at 48 k-points) on 16 vCPUs (Intel Xeon).", "Our DFT code, r²SCAN+SOC single point with band energies (64 atoms, 8 k-points, bands at 13 k-points): 2.2 min on 16 vCPUs (Intel Xeon).", "Together these used 81 vCPU-minutes."]}}